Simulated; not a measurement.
{"formula": "La3Pd4Si2", "space_group": "C2/m", "property": "electric field gradients and quadrupole couplings", "method": {"name": "r²SCAN", "program": "our DFT code", "known_error": "In our tests on 74 crystals, 83 quadrupole couplings of various elements lay typically 10% from the measured ones, and within 25% four times in five, though small ones can be far off."}, "notes": ["The gradients are for atoms at rest. Vzz is the tensor's principal value of largest size. A coupling is the size of eQVzz/h, for the isotope's tabulated quadrupole moment Q (Stone, IAEA, INDC(NDS)-0833, 2021). A site's number counts its element's sites in the structure's order."], "caution": "Some of these results are doubtful; see the notes after them.", "structure": {"cell": {"a": 11.229, "b": 4.288, "c": 9.016, "beta": 114.16}, "sites": [["La", "2a", 0, 0, 0], ["La", "4i", 0.3725, 0, 0.3057], ["Pd", "4i", 0.1504, 0, 0.4338], ["Pd", "4i", 0.2854, 0, 0.9265], ["Si", "4i", 0.3493, 0, 0.6939]], "relaxed_in": "r²SCAN", "starting_structure": "a calculated one from the Alexandria database"}, "values": {"sites": {"La1": {"Vzz_1e21_V_per_m2": 5.79, "asymmetry": 0.52, "Vzz_axis": "at 63° to its shortest bond (to Pd)", "isotope": "139La", "quadrupole_coupling_size_MHz": 28.8, "highest_NQR_line_MHz": 6.0}, "La2": {"Vzz_1e21_V_per_m2": 12.3, "asymmetry": 0.75, "Vzz_axis": "at 46° to its shortest bond (to Pd)", "isotope": "139La", "quadrupole_coupling_size_MHz": 61.5, "highest_NQR_line_MHz": 12.4}, "Pd1": {"Vzz_1e21_V_per_m2": 8.23, "asymmetry": 0.64, "isotope": "105Pd", "quadrupole_coupling_size_MHz": 131, "highest_NQR_line_MHz": 36.8}, "Pd2": {"Vzz_1e21_V_per_m2": -15.2, "asymmetry": 0.95, "isotope": "105Pd", "quadrupole_coupling_size_MHz": 242, "highest_NQR_line_MHz": 64.6}, "Si": {"Vzz_1e21_V_per_m2": 0.82, "asymmetry": 0.74}}}, "ground_state": {"method": "r²SCAN", "program": "our DFT code", "energy_above_hull_meV_per_atom": 42, "magnetic_order": "none"}, "notes_on_the_results": {"notes": ["The gradient at Pd1 and Pd2 is what is left of large parts that cancel. In our repeats of gradients over 0.3 × 10²¹ V/m² that passed our other checks, our DFT code's and VASP's sizes differed by over a quarter at 3 of 36 sites of Pd and 12 of 55 of Pt.", "At Pd1, Pd2 and Si, a coarser mesh of k-points may change the gradient by up to a quarter, or by 0.04 × 10²¹ V/m² where it is small.", "Where the asymmetry is near 1, Vzz's sign and axis say little."]}, "run_times": {"this_property": ["Our DFT code, r²SCAN single point with electric field gradients, 2 runs (9 atoms): 11 s (960 k-points) and 24 s (1,920 k-points) on 16 vCPUs (AMD EPYC)."]}}